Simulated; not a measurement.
{"reaction": "Co(MeCp)(cod) → Co(MeCp) + cod", "what": "Loss of cod from (1,5-cyclooctadiene)(methylcyclopentadienyl)cobalt as a neutral molecule, in the gas", "ligands": {"MeCp": "methylcyclopentadienyl", "cod": "1,5-cyclooctadiene"}, "about": "Each species is calculated as one uncharged molecule in vacuum, in its lowest form found, whatever its form in a real solid, liquid or vapour. Molecules are chosen to fill series, and some have never been made.", "series": ["Loss of cod from M(MeCp)(cod) as a neutral molecule, in the gas", "Loss of L from Co(MeCp)L as a neutral molecule, in the gas", "Loss of cod from Co(cod)Z as a neutral molecule, in the gas"], "method": {"program": "The DFT code, in Gaussian basis sets, with all electrons and scalar relativity (X2C).", "structures": "Shapes, conformers and spins were searched with the learned potential OrbMol-v2. The lowest few of each spin were then relaxed in PBE0-D3(BJ), which also gave the harmonic vibrations. That used x2c-TZVPPall on C and H, and the energies' basis on other atoms.", "energies": "Single points on those structures, each with a search for lower electronic states, in x2c-TZVPPall (quadruple zeta from K on) with added diffuse functions, and with no counterpoise correction. Open shells are unrestricted, and so is a singlet where that lowers it. Each species has the spin that is lowest in ωB97M-V, which is the main method. ωB97M(2) is a double hybrid. Its second-order term can fail badly for a partly filled d shell, above all in the first row.", "CCSD(T)": "On restricted Hartree–Fock orbitals, in x2c-TZVPPall, plus MP2's change on going to x2c-QZVPPall with added diffuse functions. Hf to Hg instead have cc-pwCVTZ-PP and cc-pwCVQZ-PP, with core potentials. The valence is correlated, with any shells just under it, and the rest is frozen. It isn't extrapolated to a complete basis. Where CCSD(T)'s reference wasn't Hartree–Fock's lowest determinant, both runs of MP2 kept that reference, by maximum overlap. ", "thermal_terms": "An ideal gas at 1 bar, of rigid rotors with PBE0-D3(BJ)'s unscaled harmonic vibrations. The entropy of modes under about 100 cm⁻¹ is damped by Grimme's formula. Only one conformer counts, so entropies and free energies of floppy molecules are rough. All the methods share these terms, and the spin–orbit shift.", "charges_and_bond_orders": "Intrinsic charges and spin populations come from the DFT code's own form of intrinsic atomic orbitals, and bond orders are Wiberg–Mayer indices in similar orbitals.", "spin_orbit_coupling": "Only degenerate radicals' first-order lowering is counted, from their PBE0 orbitals, or for a free atom from the DFT code's built-in PBE atom."}, "check_against_measurements": "This reaction counts as unchecked, as the check had too few cases like it. On 25 measured binding enthalpies of neutral ligands (mostly CO on transition metals, and amines and ethers on group 13), ωB97M-V is off by a mean of 13 kJ/mol (12%), and misses the marks that were set beforehand.", "check_of_the_search": "Of 139 random reactions that were searched again, with 2.5 times the effort and other random starts, 0 of 263 species and 2 of 32 saddles came out over 4 kJ/mol lower. The largest fall in a barrier was 41 kJ/mol (13%). The reaction enthalpies moved by a mean of 0.1 kJ/mol (0.04%). That leaves out 1 whose repeat hadn't ended.", "doubts": ["Some of these results are doubtful; see the notes after them."], "products_less_reactants": {"enthalpy_at_298_K_kJ_per_mol": {"ωB97M-V": 239.8, "PBE0-D3(BJ)": 252.0, "r²SCAN-D4": 336.2, "ωB97M(2)": 454.2, "CCSD(T)": 337.4}, "agreement": "The 5 values agree on its sign. They span 214 kJ/mol, or 89% of ωB97M-V's.", "its_parts_kJ_per_mol": {"ωB97M-V electronic energy": 249.1, "spin–orbit shift": 0.0, "PBE0-D3(BJ) zero-point energy": -13.4, "heating to 298 K": 4.0}, "PBE0-D3(BJ)_entropy_at_298_K_J_per_mol_K": 226, "ωB97M-V_Gibbs_energy_at_1_bar_kJ_per_mol": {"298 K": 172, "500 K": 126, "700 K": 80}, "D3(BJ)_dispersion's_part_of_PBE0's_value_kJ_per_mol": 31.6}, "the_broken_bond_in_PBE0-D3(BJ)": {"ligand": "cod", "binds": "by 4 of its 4 possible donor atoms", "distances_Å": {"Co–C": [1.994, 1.995, 2.001, 2.003]}, "sum_of_those_bonds'_orders": 1.91, "ligand's_intrinsic_charge_e": -0.43, "ligand's_Bader_charge_e": -0.33, "electronic_energy_to_part_the_unrelaxed_fragments_kJ_per_mol": 391, "their_relaxation_afterwards_kJ_per_mol": {"the rest": -4, "the ligand": -124}}, "ceilings_on_the_rate": {"method": "A rough ceiling, as no path was searched: the equilibrium constant, times the rate at which the two products would rejoin if every collision of hard spheres 5 Å across did so, and at most kT/h. A barrier to rejoining, a change of spin or the need to line up makes the real rate lower, perhaps by powers of ten. It's the forward rate alone, in the high-pressure limit, so a small molecule at a reactor's pressure can be far slower, and a surface far faster. The rates aren't checked against measurements, and an error of 10 kJ/mol changes one 8-fold at 300 °C. The methods share their entropies, whose error can be tenfold too, and isn't in the spread.", "200 °C": {"log10_of_the_rate_per_s": {"ωB97M-V": -4.9, "PBE0-D3(BJ)": -6.2, "r²SCAN-D4": -15.5, "ωB97M(2)": -28.6, "CCSD(T)": -15.7}, "spread_across_methods_in_powers_of_ten": 23.7, "in_ωB97M-V": {"set_by": "the products' parting", "ΔH_kJ_per_mol": 239, "log10_of_the_prefactor_of_exp(−ΔH/RT)_per_s": 21.5}}, "300 °C": {"log10_of_the_rate_per_s": {"ωB97M-V": -0.3, "PBE0-D3(BJ)": -1.4, "r²SCAN-D4": -9.1, "ωB97M(2)": -19.8, "CCSD(T)": -9.2}, "spread_across_methods_in_powers_of_ten": 19.5, "in_ωB97M-V": {"set_by": "the products' parting", "ΔH_kJ_per_mol": 238, "log10_of_the_prefactor_of_exp(−ΔH/RT)_per_s": 21.4}}, "400 °C": {"log10_of_the_rate_per_s": {"ωB97M-V": 2.9, "PBE0-D3(BJ)": 2.0, "r²SCAN-D4": -4.6, "ωB97M(2)": -13.7, "CCSD(T)": -4.7}, "spread_across_methods_in_powers_of_ten": 16.6, "in_ωB97M-V": {"set_by": "the products' parting", "ΔH_kJ_per_mol": 237, "log10_of_the_prefactor_of_exp(−ΔH/RT)_per_s": 21.3}}}, "species": [{"species": "Co(MeCp)(cod)", "name": "(1,5-cyclooctadiene)(methylcyclopentadienyl)cobalt", "formula": "C14H19Co", "spin": "singlet", "spins_tried": ["singlet", "triplet"], "starts_relaxed": {"by the learned potential": 98, "by DFT, until clearly higher": 5}, "in_PBE0-D3(BJ)": {"bonds_to_the_centre": [{"ligand": "MeCp", "count": 1, "binds": "by 5 of its 5 possible donor atoms", "distances_Å": {"Co–C": [2.053, 2.082, 2.087, 2.089, 2.092]}, "sum_of_those_bonds'_orders": 1.13, "ligand's_intrinsic_charge_e": -0.41}, {"ligand": "cod", "count": 1, "binds": "by 4 of its 4 possible donor atoms", "distances_Å": {"Co–C": [1.994, 1.995, 2.001, 2.003]}, "sum_of_those_bonds'_orders": 1.91, "ligand's_intrinsic_charge_e": -0.43}], "angles_degrees": {"MeCp–Co–cod": [179]}, "centre's_charge_e": {"intrinsic": 0.84, "Bader": 0.64}, "dipole_moment_D": 0.4, "highest_filled_level_eV": -5.42, "orbital_gap_eV": 5.16, "zero_point_energy_kJ_per_mol": 777.5, "entropy_at_298_K_J_per_mol_K": 473, "strongest_harmonic_infrared_bands_[cm⁻¹,km/mol]": [[834, 50], [3004, 141], [3061, 108], [3095, 62], [3159, 60]], "atoms_Å": "Co 0.000 0.000 0.000; C -0.977 -1.836 -0.201; C -0.570 -1.636 1.155; C 0.313 -2.542 1.939; C -1.216 -0.470 1.630; C -1.974 0.067 0.559; C -1.851 -0.796 -0.565; H -0.646 -2.641 -0.838; H -0.246 -3.411 2.294; H 0.727 -2.034 2.811; H 1.145 -2.913 1.337; H -1.120 -0.052 2.620; H -2.554 0.976 0.589; H -2.308 -0.652 -1.531; C 1.382 1.381 -2.220; C 1.985 -0.019 -2.131; C 1.716 -0.641 -0.786; C 1.951 -0.021 0.452; C 2.569 1.355 0.586; C 1.479 2.416 0.704; C 0.223 1.982 -0.005; C 0.168 1.494 -1.321; H 1.098 1.602 -3.251; H 2.116 2.141 -1.944; H 1.521 -0.656 -2.888; H 3.060 -0.010 -2.356; H 1.715 -1.728 -0.790; H 2.095 -0.676 1.305; H 3.218 1.382 1.464; H 3.217 1.553 -0.270; H 1.824 3.392 0.338; H 1.230 2.556 1.759; H -0.683 2.440 0.381; H -0.782 1.596 -1.837"}}, {"species": "Co(MeCp)", "name": "(methylcyclopentadienyl)cobalt", "formula": "C6H7Co", "spin": "triplet", "⟨S²⟩_in_ωB97M-V": 2.016, "spins_tried": ["singlet", "triplet", "quintet"], "electronic_energies_of_other_low_spins_over_this_one_kJ_per_mol": {"quintet": {"ωB97M-V": 25.5, "PBE0-D3(BJ)": 7.9, "r²SCAN-D4": 10.0, "ωB97M(2)": 49.1}, "broken-symmetry singlet (a mixture of spins, with ⟨S²⟩ = 1.00 in ωB97M-V)": {"ωB97M-V": 56.0, "PBE0-D3(BJ)": 52.4, "r²SCAN-D4": 45.7, "ωB97M(2)": 39.6}}, "starts_relaxed": {"by the learned potential": 58, "by DFT, until clearly higher": 3}, "in_PBE0-D3(BJ)": {"bonds_to_the_centre": [{"ligand": "MeCp", "count": 1, "binds": "by 5 of its 5 possible donor atoms", "distances_Å": {"Co–C": [2.083, 2.083, 2.084, 2.084, 2.091]}, "sum_of_those_bonds'_orders": 1.22, "ligand's_intrinsic_charge_e": -0.81}], "centre's_charge_e": {"intrinsic": 0.81, "Bader": 0.59}, "centre's_intrinsic_spin_population": 1.82, "dipole_moment_D": 2.66, "highest_filled_level_eV": -5.16, "orbital_gap_eV": 3.04, "zero_point_energy_kJ_per_mol": 289.4, "entropy_at_298_K_J_per_mol_K": 350, "strongest_harmonic_infrared_bands_[cm⁻¹,km/mol]": [[786, 60], [824, 49], [1030, 20], [1040, 19], [3037, 49]], "atoms_Å": "Co 0.000 0.000 0.000; C -0.882 -0.402 -1.845; C 0.246 0.455 -2.026; C 0.245 1.776 -2.719; C 1.393 -0.237 -1.532; C 0.974 -1.514 -1.048; C -0.431 -1.616 -1.241; H -1.892 -0.183 -2.159; H 1.040 2.424 -2.346; H -0.705 2.298 -2.586; H 0.402 1.654 -3.795; H 2.408 0.130 -1.567; H 1.614 -2.279 -0.635; H -1.044 -2.471 -1.000"}}, {"species": "cod", "name": "1,5-cyclooctadiene", "formula": "C8H12", "smiles": "C1=C\\CC/C=C\\CC/1", "spin": "singlet"}], "notes_on_the_results": {"doubts": ["ωB97M-V's reaction energy is 98 kJ/mol below CCSD(T)'s 347 (both electronic), so the main value is unsure.", "The reaction energy by ωB97M(2) lies 118 kJ/mol outside the range of ωB97M-V, PBE0-D3(BJ) and r²SCAN-D4. Either side may be wrong, as where one determinant describes a species badly.", "The DFT code warned of Co(MeCp) in CCSD(T) (reference not lowest), so that method's value is less sure."]}, "run_times": ["search over shapes, conformers and spins, with the learned potential OrbMol-v2, 3 runs (14 to 34 atoms): 30 to 420 s each on 4 vCPUs (AMD EPYC).", "PBE0-D3(BJ) relaxations and vibrations, in the DFT code (34 atoms): 1,058 s on 16 vCPUs (AMD EPYC).", "single points in four functionals, with PBE0's charges and bond orders, in the DFT code (34 atoms): 595 s on 16 vCPUs (AMD EPYC).", "PBE0-D3(BJ) relaxations and vibrations, in the DFT code, 2 runs (14 to 20 atoms): 44 to 972 s each on 8 vCPUs (AMD EPYC).", "single points in four functionals, with PBE0's charges and bond orders, in the DFT code, 4 runs (14 to 20 atoms): 51 to 649 s each on 8 vCPUs (AMD EPYC).", "CCSD(T) in a triple-zeta basis, and MP2 in a quadruple-zeta one, in the DFT code (34 atoms): 170 s on one H200.", "CCSD(T) in a triple-zeta basis, and MP2 in a quadruple-zeta one, in the DFT code, in which at least one calculation stopped for want of memory, 2 runs (14 atoms): 595 to 712 s each on 16 vCPUs (AMD EPYC).", "CCSD(T) in a triple-zeta basis, and MP2 in a quadruple-zeta one, in the DFT code, 2 runs (14 atoms): 1,409 to 1,632 s each on 32 vCPUs (AMD EPYC).", "CCSD(T) in a triple-zeta basis, and MP2 in a quadruple-zeta one, in the DFT code (20 atoms): 336 s on 16 vCPUs (AMD EPYC).", "PBE0-D3(BJ) single points of the two unrelaxed fragments, in the DFT code (14 atoms): 33 s on 8 vCPUs (AMD EPYC)."]}